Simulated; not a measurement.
{"formula": "CsMnI3", "space_group": "P6_3/mmc", "property": "electric field gradients and quadrupole couplings", "method": {"name": "r²SCAN+U+rVV10 (U = 1.7 eV on Mn)", "program": "dft", "known_error": "In our tests on 74 crystals, none a known magnet or with a U, 83 quadrupole couplings lay typically 10% from the measured ones, but small ones can be far off, and in four salts with nearly degenerate d orbitals Fe's Mössbauer splittings were mostly 1.6 to 3 times too large."}, "notes": ["The gradients are for atoms at rest. Vzz is the tensor's principal value of largest size. A coupling is the size of eQVzz/h, for the isotope's tabulated quadrupole moment Q (Stone, IAEA, INDC(NDS)-0833, 2021).", "Spin–orbit coupling is left out, which can move the gradients at and beside I. In our tests it moved some heavy elements' by next to nothing, and Bi's in Bi₂Se₃ by over half.", "The gradients are those of the magnetic state, whose order, uneven filling of the orbitals or slight distortion can give a site a gradient or an asymmetry that the structure's symmetry forbids. Where it makes a site's atoms differ, the largest is given. An NQR line leaves out the hyperfine field of that order, which would split it.", "The remaining notes are on the crystal's structure and ground state.", "In our tests on five chlorides and bromides, the gap in r²SCAN with a U was up to 1.5 eV too narrow.", "With spin–orbit coupling a gap in r²SCAN+U+rVV10 is usually too narrow, so it needn't be nearer the real one than the gap without.", "r²SCAN+U+rVV10 can choose the wrong magnetic order, or give one to a crystal that really has none."], "caution": "The crystal's structure or ground state is in some doubt; see the notes after the results.", "structure": {"cell": {"a": 8.157, "c": 6.883}, "sites": [["Cs", "2c", "1/3", "2/3", 0.25], ["Mn", "2a", 0, 0, 0], ["I", "6h", 0.8341, 0.6682, 0.25]], "relaxed_in": "r²SCAN+U+rVV10 (U = 1.7 eV on Mn)", "starting_structure": "a measured one from the Crystallography Open Database"}, "values": {"sites": {"Cs": {"Vzz_1e21_V_per_m2": 2.27, "asymmetry": 0.0, "isotope": "133Cs", "quadrupole_coupling_size_MHz": 0.188, "highest_NQR_line_MHz": 0.04}, "Mn": {"Vzz_1e21_V_per_m2": -0.069, "asymmetry": 0.08, "isotope": "55Mn", "quadrupole_coupling_size_MHz": 0.551, "highest_NQR_line_MHz": 0.165}, "I": {"Vzz_1e21_V_per_m2": -18.2, "asymmetry": 0.64, "Vzz_axis": "at right angles to c", "isotope": "127I", "quadrupole_coupling_size_MHz": 303, "highest_NQR_line_MHz": 85.0}}}, "ground_state": {"method": "r²SCAN+U+rVV10", "program": "dft", "energy_above_hull_meV_per_atom": 0, "magnetic_order": "antiferromagnetic"}, "notes_on_the_results": {"notes": ["By Löwdin's projections, I's p orbital along the axis of Vzz holds 1.87 electrons, and the two across it 1.80 each on average. These counts move charge from anions to cations, so they compare only between sites with like neighbours, and to about 0.03 electron. In our tests an imbalance of under 0.2 electron followed the gradient poorly.", "The remaining notes are on the crystal's structure and ground state.", "The ground state's band edges weren't searched for again with spin–orbit coupling, so its gap with that may be too wide."]}, "run_times": {"this_property": ["r²SCAN+U+rVV10 single point with electric field gradients (20 atoms, 108 k-points, spin-polarised): 68 s on 16 vCPUs (AMD EPYC).", "r²SCAN+U+rVV10 single point (20 atoms, 108 k-points, spin-polarised): 90 s on 16 vCPUs (AMD EPYC).", "Together these used 42 vCPU-minutes."]}}